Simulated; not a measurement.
{"formula": "MgZnGa4", "space_group": "Pmmm", "property": "Bader charges", "method": {"name": "r²SCAN, with Bader's analysis of the density", "program": "our DFT code", "known_error": "In our tests on over 100 crystals, our DFT code's and VASP's mean charges of an element differed by 0.01 e in the median, and by about 0.3 e at most, in perchlorates, where our DFT code's match a calculation with all the electrons."}, "notes": ["Sites are numbered by element in the order of the structure's list, and are given only where an element's atoms differ by 0.05 e or more.", "A Bader charge is not an oxidation state: in a salt it's usually smaller, and in an alloy it also counts how the atoms share the space.", "Our own script averages the atoms' charges, and gives any maximum of the density on a bond between two like atoms of a non-metal or metalloid to those atoms.", "Electrons between the atoms, as in an electride, count as an atom's unless the density has a maximum there."], "structure": {"cell": {"a": 3.116, "b": 3.905, "c": 8.609}, "sites": [["Mg", "1a", 0, 0, 0], ["Zn", "1h", 0.5, 0.5, 0.5], ["Ga", "2q", 0, 0, 0.3412], ["Ga", "2t", 0.5, 0.5, 0.1853]], "relaxed_in": "r²SCAN", "starting_structure": "a calculated one from the Alexandria database"}, "values": {"mean_charges_e": {"Mg": 1.53, "Zn": 0.05, "Ga": -0.4}, "charges_of_unlike_sites_e": {"Ga1": -0.16, "Ga2": -0.64}, "mean_basin_volumes_Å3": {"Mg": 6.8, "Zn": 15.4, "Ga": 20.6}}, "ground_state": {"method": "r²SCAN", "program": "our DFT code", "energy_above_hull_meV_per_atom": 112, "magnetic_order": "none"}, "notes_on_the_results": {"notes": ["The remaining notes are on the crystal's structure and ground state.", "The crystal's relaxation began in space group P2/m with 6 atoms in the primitive cell, and ended within 0.03 Å of the higher symmetry of space group Pmmm."]}, "run_times": {"this_property": ["Our DFT code, r²SCAN single point with Bader charges (6 atoms, 792 k-points): 21 s on 4 vCPUs (AMD EPYC)."]}}